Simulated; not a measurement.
{"formula": "HfCu2Zn", "space_group": "Fm-3m", "property": "optical response and colour of a metal", "method": {"name": "r²SCAN", "program": "dft", "known_error": "In our tests on 21 metals, its reflectance near 633 nm missed the measured one by 4 percentage points in the median, but by 19 to 28 in copper, TiN and AuAl₂, and in an earlier test by 38 in VN."}, "notes": ["The spectrum is that of independent particles, without local fields or spin–orbit coupling. The free electrons' damping isn't calculated, but taken as 0.1 eV. The transitions between bands are smeared by 0.1 eV, and their lifetimes, which would smooth peaks and dips, are left out.", "A reflectance is a flat surface's at normal incidence, and the colour is that of its mirror reflection in daylight. They and ε are means over polarisations. The film is free-standing and has that mean ε, and the sunlight is AM1.5G. The sphere is far smaller than the wavelength, and a value for a range is a mean over photon energy. The dip is the lowest clear local minimum from 390 to 750 nm, and its place is only rough.", "r²SCAN puts the filled d bands of Cu too high, so any transitions from them begin too low, in a true metal by some tenths of an eV.", "The lowest plasmon is taken as the first energy at which ε₁ rises through zero with an ε₂ under 2, or under 5 if that zero is sharp. The strongest peak of energy loss can lie far higher. Over 8 eV ε₁ often grazes zero, so the plasmon can be many eV wide, and another zero could have counted. Its energy hasn't been tested against measurement."], "values": {"unscreened_plasma_energy_of_free_electrons_eV": 4.96, "lowest_plasmon_eV": 13.83, "interband_onset_eV": null, "reflectance_percent": {"450 nm": 33, "550 nm": 47, "633 nm": 59, "650 nm": 58}, "permittivity_at_633_nm": {"ε1": -6.0, "ε2": 16}, "dip_in_reflectance": {"wavelength_nm": 490, "reflectance_percent": 30}, "interband_ε2": {"0.5 eV": 15, "0.75 eV": 29, "1 eV": 32, "1.25 eV": 26, "1.5 eV": 22, "2 eV": 14, "3 eV": 9.3, "5 eV": 11}, "plasmonic_quality_−ε1/ε2_at_633_nm": 0.38, "colour_CIELAB": {"L*": 74, "a*": 10, "b*": 18, "C*": 21}, "sunlight_absorbed_by_an_opaque_piece_percent": 45, "daylight_through_a_10_nm_film_percent": 43, "absorption_of_a_small_sphere_in_water_um2_per_um3": {"400 to 700 nm": 19, "700 to 1350 nm": 5.9}, "mean_interband_ε2_from_800_to_2500_nm": 26}, "structure": {"cell": {"a": 6.117}, "sites": [["Hf", "4a", 0, 0, 0], ["Cu", "8c", 0.25, 0.25, 0.25], ["Zn", "4b", 0.5, 0.5, 0.5]], "relaxed_in": "r²SCAN", "starting_structure": "a calculated one from the Materials Project"}, "ground_state": {"method": "r²SCAN", "program": "dft", "energy_above_hull_meV_per_atom": 0, "magnetic_order": "none"}, "notes_on_the_results": {"notes": ["The mean ε₁ first rises through zero at 2.38 eV, but with an ε₂ of 6.8 that is too damped to count as a plasmon. The lowest zero that is sharp, or has little loss, is the plasmon at 13.83 eV.", "Up to 8 eV, the mean ε₂ of the transitions between bands has local peaks of 32 at 0.9 eV, 13 at 3.5 eV, 15 at 4.4 eV and 13 at 5.4 eV. It is already over 1 at 0.3 eV, the lowest energy that is looked at, so no onset is given. A clear window, in which it stays under 1 just above the plasmon, is looked for only where the plasmon lies under 5 eV.", "Between 0.5 and 5 eV, a small sphere of it in water absorbs with its most prominent peak at 2.32 eV, where its cross-section for each volume is 31 μm² per μm³ and ε is −1.3 + 7.3i. By 5 eV that cross-section has risen further, to 41. The sphere's plasmon needs ε₁ near −3.5 and a small ε₂."]}, "run_times": {"this_property": ["r²SCAN single point with independent-particle optics (4 atoms, 1,024 k-points, 24 empty bands): 95 s on 4 vCPUs (AMD EPYC)."]}}